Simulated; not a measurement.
{"subject": "a clean grain boundary", "material": "Ag (fcc)", "boundary": "Σ11 (77-1)/(-5-57)[1-10] asymmetric tilt boundary", "method": "Plane-wave PAW DFT in our DFT code, at 0 K, without vibrations or spin–orbit coupling. The cell is a periodic bicrystal of 64 atoms, with two equivalent boundaries about 13 Å apart. r²SCAN relaxed its atoms (to 0.01 eV/Å, from a shaken start in place of the program's test for saddles) and its third vector, with the other two held at r²SCAN's bulk lattice. The boundary's energy is the bicrystal's excess over the perfect crystal, on the same k-points in the plane. The work of separation is the energy to part one boundary into two faces in the same repeat, so it has no plastic work and no larger reconstruction. The faces are as the cut leaves them, and may keep part of the boundary. r²SCAN relaxed the faces on a coarser mesh, and their energy is on the bicrystal's. The values in PBEsol and RPBE are single points on r²SCAN's structures, scaled evenly to each method's own bulk volume. The bicrystal's mesh has 88 k-points, a Gaussian smearing of 0.15 eV is extrapolated to none, and the smooth cutoff's middle is 450 eV in r²SCAN, 450 eV in PBEsol and 450 eV in RPBE. The search for lower electronic states was on for these energies.", "search": "Potentials only proposed the structures. 6,012 trials, many with annealing, varied the grains' slide and the boundary's number of atoms, in repeats of up to 2 coincidence cells. Most ran on the learned potential NEP89, and the learned potential PET-MAD ranked the best. The first two searches, which were independent, did not end on the same energy. r²SCAN relaxed 5 candidates, and this is the lowest that ended soundly, or the simplest within 0.003 J/m² plus 0.7% of it. The cut is the weakest that the potential found among 47 flat and wavy ones, with the two weakest compared in r²SCAN.", "lab_check": "This sort missed its lab check, of clean boundaries in metals. The median of three of our higher-energy boundaries stood for a polycrystal. The energies were measured hot, and ours are at 0 K. Works of separation are unchecked.", "our_tests": "These are of samples from all our crystals. Of 62 boundaries searched again, about three times as long and from other seeds, 4 fell by 3 to 5% in energy and no other by over 1%. In 30, grains 1.7 times as thick changed the energy by 1.3% on average (at most 6.5%), and the excess volume by 0.03 Å (10% of its mean). Relaxing 13 again, with no symmetry and the program's own tolerances and test for saddles, left 12 within 0.5%, while one grain of the other transformed. On six, VASP's r²SCAN was within 3% of our DFT code's in the work of separation, and in the energy within 4%, or 0.003 J/m² for a twin of 0.02.", "doubts": ["Some of these results are doubtful; see the notes after them."], "geometry": {"disorientation_deg": 50.5, "lower_grain's_directions": {"x": "[1-10]", "y": "[-1 -1 -14]"}, "r²SCAN_lattice_constants_A": [4.105, 4.105, 4.105], "in_series": ["the misorientation of the (113) twin, on other planes through [1-10], at 70.5° (the plane's inclination to (113))"]}, "boundary_energy_J_m2": {"r²SCAN": 0.441, "PBEsol": 0.529, "RPBE": 0.346}, "work_of_separation_J_m2": {"r²SCAN": 1.63, "PBEsol": 1.78, "RPBE": 0.94}, "agreement": "The methods agree on the sign of the boundary's energy, and span 41% of r²SCAN's value. The methods agree on the sign of the work of separation, and span 52% of r²SCAN's value.", "r²SCAN_plain_faces": {"about": "r²SCAN relaxed the perfect crystal's slab, 14 Å thick or more and in its smallest repeat, at the flat cut on this plane that the potential found weakest. Where the grains' planes differ, it's the mean of their two slabs. The work to those faces is the work of that cleaving less the boundary's energy.", "work_of_cleaving_the_perfect_crystal_J_m2": 2.06, "work_of_separation_to_those_faces_J_m2": 1.62}, "r²SCAN_form": {"about": "A bond joins atoms within 3.5 Å. An atom is disturbed if its nearest shells, of twelve or more atoms, lie, as a root mean square, over a tenth of the shortest bond from their places in either grain. A hole's radius is the distance from its middle to the nearest nucleus. Counts are for one boundary.", "excess_volume_A3_per_A2": 0.28, "repeat_in_coincidence_cells": 1, "repeat's_area_A2": 41.9, "the_boundary's_plane_is": "no mirror or glide plane", "disturbed_atoms_per_nm2": 28.6, "net_bonds_missing_per_nm2": 11.9, "bonds_cut_in_separation_per_nm2": 35.8, "shortest_distances_A": {"bicrystal": {"Ag–Ag": 2.68}, "bulk": {"Ag–Ag": 2.9}}, "roomiest_hole's_radius_A": {"bicrystal": 2.34, "bulk": 2.05}}, "r²SCAN_sites": {"about": "The 12 most disturbed of the boundary's unlike sites, and then the bulk's.", "columns": ["element", "height_over_the_boundary_A", "in_each_repeat", "bonds", "shortest_bond_A", "mean_bond_A", "voronoi_volume_A3", "bader_charge_e"], "rows": [["Ag", -0.42, 1, 11, 2.73, 2.86, 17.1, -0.02], ["Ag", 0.47, 1, 12, 2.83, 2.91, 17.5, 0.0], ["Ag", -0.4, 1, 12, 2.87, 2.97, 18.5, 0.0], ["Ag", -1.42, 1, 11, 2.85, 2.93, 19.0, 0.01], ["Ag", -1.43, 1, 10, 2.68, 2.83, 17.6, -0.02], ["Ag", 1.05, 1, 10, 2.68, 2.88, 18.7, 0.0], ["Ag", 1.92, 1, 11, 2.76, 2.84, 16.7, -0.02], ["Ag", 1.53, 1, 11, 2.87, 2.98, 19.0, 0.01], ["Ag", -1.67, 1, 11, 2.84, 2.95, 18.8, 0.01], ["Ag", 1.11, 1, 12, 2.85, 2.95, 18.3, 0.0], ["Ag", -2.92, 1, 11, 2.8, 2.86, 17.6, -0.02], ["Ag", 4.25, 1, 12, 2.76, 2.91, 16.9, -0.01], ["Ag", "bulk", null, 12, 2.9, 2.9, 17.3, 0.0]]}, "r²SCAN_other_forms": [{"repeat_in_coincidence_cells": 1, "boundary_energy_J_m2": 0.445, "excess_volume_A3_per_A2": 0.27}], "r²SCAN_structure": {"about": "The relaxed bicrystal, in Cartesian Å. One boundary lies at z = 13.48, and the other at about 1.", "cell": [[2.903, 0.0, 0.0], [-1.451, 14.441, 0.0], [-1.451, 2.677, 26.954]], "atoms": ["Ag 0.00 12.32 0.25", "Ag 1.45 9.86 0.30", "Ag 0.00 7.29 0.88", "Ag 1.45 4.84 1.75", "Ag 1.45 0.49 1.77", "Ag 1.45 12.64 2.77", "Ag 1.45 8.84 2.78", "Ag 0.00 2.59 3.02", "Ag 0.00 6.54 3.68", "Ag 0.00 10.70 4.27", "Ag 0.00 14.69 4.49", "Ag 1.45 4.34 4.78", "Ag 1.45 8.48 5.50", "Ag -1.45 12.58 5.82", "Ag 0.00 2.16 6.04", "Ag 0.00 6.24 6.52", "Ag 0.00 10.42 7.14", "Ag 0.00 14.44 7.41", "Ag 1.45 4.02 7.68", "Ag 1.45 8.20 8.30", "Ag -1.45 12.29 8.79", "Ag 0.00 1.86 9.01", "Ag 0.00 5.96 9.32", "Ag 0.00 10.10 10.05", "Ag 0.00 14.19 10.34", "Ag 1.45 3.74 10.55", "Ag 1.45 7.90 11.15", "Ag -1.45 11.85 11.81", "Ag 0.00 5.60 12.05", "Ag 0.00 1.80 12.05", "Ag 0.00 13.95 13.06", "Ag 0.00 9.61 13.08", "Ag 1.45 7.15 13.95", "Ag 0.00 4.58 14.52", "Ag 1.45 2.12 14.58", "Ag 0.00 11.74 15.00", "Ag -1.45 14.18 15.39", "Ag -1.45 9.35 15.73", "Ag 0.00 6.88 16.42", "Ag 1.45 4.42 16.91", "Ag 0.00 1.97 17.17", "Ag -1.45 11.45 17.70", "Ag 0.00 13.92 17.73", "Ag 0.00 9.00 18.31", "Ag -1.45 6.53 18.93", "Ag 0.00 4.05 19.31", "Ag 0.00 16.01 19.66", "Ag -1.45 13.48 20.08", "Ag 0.00 11.02 20.31", "Ag -1.45 8.56 20.89", "Ag 0.00 6.10 21.47", "Ag 1.45 3.63 21.71", "Ag -1.45 15.55 22.12", "Ag 0.00 13.06 22.47", "Ag -1.45 10.59 22.85", "Ag 0.00 8.12 23.47", "Ag 0.00 3.20 24.05", "Ag -1.45 5.67 24.08", "Ag 0.00 15.14 24.62", "Ag -1.45 12.70 24.87", "Ag 0.00 10.24 25.37", "Ag -1.45 7.77 26.05", "Ag -1.45 2.93 26.39", "Ag 0.00 5.38 26.78"]}, "notes_on_the_results": {"doubts": ["A lower candidate was set aside, since its grains had distorted to their middles or its relaxation hadn't ended.", "With all its atoms free, the cleaved cell's thin grains or its second boundary changed, and r²SCAN's work of separation was 1.52 J/m². So the half of it around that boundary was held, which can leave the work a few per cent high.", "On the final mesh the cleaved cell has a force of 0.3 eV/Å left, counting its held atoms.", "The grains are distorted even in their middles (an atom's neighbours lie up to 0.13 Å from their places), so the two boundaries interact. ", "Its other forms may differ from it only in their grains' thickness."]}, "run_times": ["search for the boundary's low forms, on the learned potential NEP89 (in LAMMPS) and the learned potential PET-MAD, 4 runs: 402 to 1,138 s each on 16 vCPUs (AMD EPYC, Intel Xeon).", "r²SCAN relaxation of the bulk, in our DFT code (1 atoms): 17 s on 16 vCPUs (AMD EPYC).", "r²SCAN relaxation of one form of the boundary, with single points of it and of the perfect crystal, in our DFT code, 5 runs (61 to 64 atoms): 220 to 1,078 s each on 16 vCPUs (AMD EPYC, AMD EPYC 9755, AMD EPYC 9R45, Intel Xeon).", "r²SCAN single points of the bicrystal and the perfect crystal, in our DFT code (64 atoms): 2,889 s on 16 vCPUs (AMD EPYC).", "search for the weakest cut, on the learned potential PET-MAD, 2 runs (64 atoms): 57 to 58 s each on 16 vCPUs (Intel Xeon).", "r²SCAN relaxation and single point of the cleaved cell, in our DFT code, 4 runs (64 atoms): 1,153 to 2,287 s each on 16 vCPUs (AMD EPYC, AMD EPYC 9755, Intel Xeon).", "PBEsol relaxation of the bulk, in our DFT code (1 atoms): 20 s on 16 vCPUs (AMD EPYC).", "PBEsol single points of the bicrystal and the perfect crystal, in our DFT code (64 atoms): 53 s on one H100.", "PBEsol single point of the cleaved cell, in our DFT code (64 atoms): 26 s on one H100.", "RPBE relaxation of the bulk, in our DFT code (1 atoms): 13 s on 16 vCPUs (AMD EPYC).", "RPBE single points of the bicrystal and the perfect crystal, in our DFT code (64 atoms): 57 s on one H100.", "RPBE single point of the cleaved cell, in our DFT code (64 atoms): 27 s on one H100.", "r²SCAN single points of the bicrystal and the perfect crystal, in our DFT code (61 atoms): 66 s on one H100.", "search for the perfect crystal's weakest flat cut, on the learned potential PET-MAD (34 atoms): 25 s on 8 vCPUs (AMD EPYC).", "r²SCAN relaxation and single point of the cleaved cell, in our DFT code, 2 runs (34 atoms): 21 to 23 s each on one H100."]}